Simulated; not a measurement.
{"film": "NbSi2", "face": "NbSi₂(10-12)", "precursor": "NbBr5", "co_reactants": ["SiH3CH3"], "about": "A calculated cycle of thermal atomic layer deposition (ALD), in growth on one face of the film itself, so it says nothing of nucleation on another material. Its values are calculated, and use a measurement only where they say so. The precursor and the process may never have been tried, and volatility wasn't calculated. * marks an adsorbed species, (g) a gas and (s) a solid. Formulas show which atoms are joined, and no multiple bonds.", "caveat": "In rev-vdW-DF2's tests of this slab with Cl, CO and an adatom, a finer k-mesh than the energies' moved an energy of adsorption by up to 0.006 eV (0.5%), a wider cell (where the site was the same) by 0.01 eV (1.0%), and more held layers by 0.03 eV (2.5%), where the percentages are of those energies' mean size.", "series": ["Thermal ALD on NbSi₂(10-12) with SiH3CH3, in which the metal's precursor changes", "Thermal ALD on NbSi₂(10-12) from NbBr5, in which the co-reactant changes", "Thermal ALD from NbBr5 and SiH3CH3, in which the film or its face changes"], "conditions": "NbBr5 at 10 Pa for 2 s, then SiH3CH3 at 100 Pa for 10 s, each followed by 5 s in vacuum.", "method": {"slab": "The slab was cut from the crystal at rev-vdW-DF2's lattice (a = 4.810, c = 6.607 Å), and is 7.6 Å thick, with its lowest 52% of atoms held and Si outermost. In rev-vdW-DF2 it had the lowest surface energy, by only 1 to 3%, of 24 endings of 6 low-index faces that aren't polar, each in its smallest cell, at chemical potentials midway between those of the film's equilibria with its two neighbouring solids.", "dft": "Plane-wave PAW DFT in our DFT code. Each adsorbed fragment and each step was calculated alone on a slab about 11 to 14 Å wide. Learned potentials proposed poses and paths, and rev-vdW-DF2 gave the structures and the adsorbates' harmonic vibrations. r²SCAN+rVV10, optB88-vdW and RPBE are single points on those. optB88-vdW is close kin to rev-vdW-DF2, so their agreement shows little. RPBE has no dispersion, and can leave a molecule unbound on those structures, which acts as a false barrier to its landing, so its kinetics means little for bulky precursors.", "network": "The steps were listed by rule: the loss of each ligand, the scissions of small fragments, chosen transfers of H and of ligands, and the ways to volatile products. A step outside that list may be faster. A metal complex or silane that any of our cycles doses is taken only in the pose in which it lands, even where a step makes it on the face. Some have a form that is lower by 0.2 to about 2 eV, so such a step can be far too slow. No step here joins C* to C2*, which can matter. ", "rates": "Harmonic transition-state theory, on the adsorbates' own modes less a saddle's lowest, with those under 50 cm⁻¹ raised to that, and ideal gases with their full entropy. There's no tunnelling, and equivalent paths count once. Diffusion and a molecule's landing in its adsorbed state are assumed to have no barrier. An atom joins or leaves a solid, with no barrier, as a bare adatom. On a flat face a lone one usually lies well above the solid, so the last ligand may leave more easily at a real step or island. A metal atom can also do so with one of the face's O, as at a kink, and in a further run with one halogen. Either can give etching, which may or may not be real. Where DFT's layers of a compound film's own elements, or of Al or Zn, gather into islands, atoms also pass straight between those and the solids, which can speed etching as well as growth, though a step's values are a lone adatom's. Other atoms first have to leave theirs.", "simulation": "Our own mean-field rate equations, with 15 sites a nm² and nothing fitted to measurements, ran from the clean face for up to 100 cycles. Residues can go on building up for thousands, so even a growth that isn't marked as still changing may later fall, or stop. By-products never return, one with a metal, Si or B but no C or H leaves no faster than its vapour pressure in that functional allows (where it isn't also a reactant, and the calculated solids and 100 Pa of O2 can make it up; RPBE's is often many powers of ten above the others', and can give false etching), and the face keeps its structure. In a cycle, residues stay on top and block the face, and a solid that their chemical potentials favour is only noted. The precursor was also run by itself, on the steps that all its cycles on this face share, and once more with its metal's carbides, nitrides, oxides and phosphides free to grow and one atomic layer of the film within reach. Any carbon of its own can also become graphite, with no barrier, in a third such run, and in no other. In those three its own O, and its N except on a nitride, are crowded as its other fragments are. No other solid has a surface of its own, so the model can miss the growth of an oxide that ends a real window. The cycles ended sooner only where they repeated exactly, or were very slow to integrate. Any others are marked as still changing if their deposit varied by over 5% plus 0.005 atoms a nm² in the last 30, unless they swing. A swing's mean can depend on the time steps. The metal and each calculated compound of the film's two elements can grow, with no barrier to nucleation or to mixing, though a bare metal atom reaches a compound only through its pure solid, and one atomic layer of the earlier film can react in each cycle, or in the whole of a reactant's run by itself. Many windows rest on that depth. Si or B that nothing takes up stays adsorbed, so its dose limits itself by assumption. Bare foreign adatoms that are under 1e-20 a site name no solid, unless the face also holds islands of them, or bare carbon chains.", "crowding": "A fragment's binding weakens as in DFT's layers of it, or of one with the same two or more atoms other than H, and steeply beyond the densest, which a small cell can make too sharp for a large ligand. Any other, and NH3, is raised by the layer's spreading pressure times its van der Waals footprint, and if it's volatile by at most its binding. Any attraction in DFT's layers is left out, unless single atoms gather into islands. A gas with a calculated vapour pressure counts as volatile above 1e-4 Pa, a sharp switch that can itself start or stop the growth. Only this cycle's own layers lend their curves, so another cycle on this face may crowd the same fragment differently. A molecule that may lie on top of the layer takes almost no room, so one that evaporates slowly can pile up past a layer. A metal complex's saddle is raised as its reactants are, and any other by the mean of its two sides. There are no hydrogen bonds between unlike species, so NH3 and H2O are hindered too much. In 5678 of our rev-vdW-DF2 calculations of a fragment or a saddle in a layer of another, made after this rule was chosen, the mean rise was 0.52 eV, and 0.80 eV by this rule, whose mean error was 0.50 eV (77% of the rises' mean size). 40% of those layers were of O, CO, Cl or F, and 75% on pure metals. A full layer can jam, since a step's products need their whole size in it, which can give a false lack of growth. Growth can be very sensitive to those sizes: making one residue 7% smaller cut one cycle's a hundredfold, and giving fragments that differ only in H their own sizes, in place of one, moved some onsets by over 200 K, in several functionals alike. The model also assumes that H crowds only H, that bare metal atoms crowd only each other, that a co-reactant's own O, N, halogen, Si, B, Al or Zn species crowd only each other (but for O beside a halide or oxide precursor), and that all the rest crowd each other. In DFT's layers those groups do crowd each other. The assumption stands in for a real layer's defects and for reactions on top of it, so the groups' amounts can add up to more than a real face holds. One further run has a single group."}, "checks_against_measurements": ["This model missed our pass mark against published processes (70% of each outcome right, and temperatures within 50 K, better than guessing their median and 75% in order). So did an earlier version, whose cases guided its changes. It ran at its own doses, on flat faces, and is fitted to no case, but wasn't built blind to any. Growth counted, self-limited or not, at any temperature that the paper tried, unless one foreign solid stayed favoured. The figures are rev-vdW-DF2's. Its new cases are too few for a pass. Of 6 processes that grew the metal, it grew it in 3, but all of those are just old cases with one more dose. In 6 that grew an oxide or a nitride, it grew no metal, but nothing else either. For 7 precursors, its temperatures of decomposition were a mean 219 K from the published ones (42% of the absolute temperature; +162 K with its sign), or 120 K (23%; +40 K) if their carbon can become graphite, against 85 K for guessing their median. Many of the published ones are only upper bounds, and one is disputed. On the old cases, which are no test of the changes, it grew the metal in 19 of the 24 that did (RPBE in 4, and rev-vdW-DF2 in 2 if every adsorbate crowds every other), and wrongly in 3 of the 11 that didn't. It was off by 78 K (16%; +58 K) in 18 lowest reported temperatures of growth, against 47 K for guessing, and by 267 K (50%; +255 K) in 8 of decomposition, or 126 K (24%; +37 K) with graphite, against 86 K. Temperatures outside 50 to 650 °C count as those ends, and without graphite 9 of the 15 precursors didn't decompose below 650 °C. Most of the processes that grew the metal burn the ligands of Ru, Rh or Ir, and none confirms the model's growth from a chloride, or of a silicide or an aluminide.", "Against the tabulated enthalpies of 26 whole reactions of 12 precursors (halides, carbonyls and RuO₄), for each molecule of precursor, the mean absolute error was 1.57 eV (47% of the mean size) in rev-vdW-DF2, 1.59 (47%) in r²SCAN+rVV10, 1.94 (57%) in optB88-vdW and 1.76 (52%) in RPBE. Every one was too far uphill in every method, so the methods' spread doesn't show this error. VASP repeated three of them in all but RPBE, and was a further 0.05 to 0.36 eV uphill (2% to 13% of the error). In rev-vdW-DF2, 93 differences between them of over 0.3 eV (5.1 on average) were 15% off, and 95% had the right sign. So rev-vdW-DF2 missed our pass mark (0.5 eV and 15%). For 3 that burn two precursors' ligands, the mean absolute error was 5.53 eV (8.9% of the mean size) in rev-vdW-DF2, 4.46 (7.1%) in r²SCAN+rVV10, 5.67 (9.1%) in optB88-vdW and 4.88 (7.8%) in RPBE. So rev-vdW-DF2 missed our pass mark (the same).", "Against 15 barriers of small molecules on Ru, Rh, Ir and NiAl, derived from measurements (three are those of functionals that match molecular beams, one of them RPBE), the mean absolute error was 0.41 eV (46% of the mean size) in rev-vdW-DF2, 0.50 (55%) in r²SCAN+rVV10, 0.35 (39%) in optB88-vdW and 0.16 (18%) in RPBE. On average rev-vdW-DF2 put the 7 from the gas 0.56 eV (77%) too low, the 5 splittings on the surface 0.29 eV (31%) too low and the 3 recombinations 0.28 eV (22%) too high. In rev-vdW-DF2, 29 differences between them of over 0.2 eV (0.87 on average) were 58% off, and 86% had the right sign. So rev-vdW-DF2 missed our pass mark (0.2 eV and 25%, with differences under 50% off and 85% right in sign). RPBE met it. Trends between faces are barely tested. No measured case had a halogen, a precursor or a large ligand, or was on Mo or a silicide.", "Against 9 binding energies of H, O and small molecules on Ru, Rh and Ir, derived from measurements, the mean absolute error was 0.33 eV (29% of the mean size) in rev-vdW-DF2, 0.49 (43%) in r²SCAN+rVV10, 0.33 (29%) in optB88-vdW and 0.29 (25%) in RPBE. In rev-vdW-DF2, all of them were too strong. RPBE's error is mostly that of NH₃ and two alkanes, which it binds too weakly or not at all. In rev-vdW-DF2, 7 differences between them of over 0.2 eV (0.61 on average) were 25% off, and 100% had the right sign. So rev-vdW-DF2 missed our pass mark (0.2 eV and 25%, with differences under 50% off and 85% right in sign). Trends between faces are barely tested. No measured case had a halogen, a precursor or a large ligand, or was on Mo or a compound."], "this_network": {"fragments": 49, "steps": {"with a saddle": 65, "with no saddle on their lowest proposed path": 6, "with an estimated top": 3, "dropped, since a fragment of theirs falls apart by itself": 1}, "layers": 11}, "how_steps_are_given": "Each functional's list is the reaction energy and the barrier (electronic, in eV), and log10 of the rate constant per second at 200, 300 and 400 °C. All are for the bare face, and count from reactants that lie apart, so crowding changes them. A rate is the constant times each reactant's coverage, and a landing's is for one site at its dose's pressure. The bonds and the prefactor are rev-vdW-DF2's, and the prefactor goes with the electronic barrier at 300 °C. The lists of fastest steps rank only scissions, chosen transfers and desorption, and not additions or most other reverse steps, which may be faster.", "cycle": {"simulation": "rev-vdW-DF2's at 400 °C", "outcome": "etching, with solid C favoured; a dose converts or removes nearly all of the main solid within reach, so the amounts may depend on that assumed depth", "route": "A closed route for one unit of film, which doesn't run at any useful rate. It's pieced together from the commonest steps in any of that simulation's cycles, with a preference for taking up a co-reactant and for ordinary by-products.", "net": {"reaction": "NbBr5(g) + 13/4 SiH3CH3(g) → NbSi2(s) + 5/4 SiBr4(g) + 13/8 C2H6(g) + 39/8 H2(g)", "electronic energy, and free energy at 200, 300 and 400 °C with each gas at 1 bar, in eV": {"rev-vdW-DF2": [-1.75, -3.32, -3.62, -3.92], "r²SCAN+rVV10": [-1.6, -3.16, -3.46, -3.77], "optB88-vdW": [-1.1, -2.67, -2.97, -3.27], "RPBE": [-1.17, -2.74, -3.04, -3.34]}, "agreement": "The functionals agree on the sign at 300 °C, where they differ by up to 0.65 eV, or 20% of its mean size.", "by_other_methods": {"about": "Enthalpy at 298 K, partly from measurement. The gases and the solid's free atoms are in each method, in Gaussians, with rev-vdW-DF2's vibrations. The atoms condense by their elements' measured enthalpies of sublimation (CRC Handbook, 2000), and a compound forms from its elements in rev-vdW-DF2. It has no spin–orbit coupling, whose lowering of a heavy atom would put deposition further downhill. No rate or simulation uses it. Against the tabulated enthalpies of 12 reductions of gaseous halides and oxides by H₂, the mean absolute error was 0.46 eV (20% of the mean size) in ωB97M-V, 0.55 (23%) in ωB97M(2) and 0.35 (15%) in CCSD(T). So ωB97M-V missed our pass mark (0.5 eV and 15%). On the 26 reactions by which the slabs' methods were checked, the mean absolute error was 0.72 eV (21% of the mean size) in ωB97M-V, 0.85 (25%) in ωB97M(2) and 0.32 (9.4%) in CCSD(T). On the 3 that burn ligands, the mean absolute error was 1.68 eV (2.7% of the mean size) in ωB97M-V, 1.68 (2.7%) in ωB97M(2) and 0.32 (2.1%) in CCSD(T) (on the 1 that gave a value). No scored case had Rh or Ir.", "enthalpy_at_25_°C_eV": {"CCSD(T)": -2.75, "ωB97M-V": -2.98, "ωB97M(2)": -2.43}}}, "doses": [{"dose": "NbBr5", "sum": "NbBr5(g) + 13/4 Si* → NbSi2(s) + 5/4 SiBr4(g)", "steps": [{"step": "NbBr5(g) → NbBr5*", "rev-vdW-DF2": [-2.9, 0.0, 3.6, 3.5, 3.5], "r²SCAN+rVV10": [-2.97, 0.0, 3.6, 3.5, 3.5], "optB88-vdW": [-2.74, 0.0, 3.6, 3.5, 3.5], "RPBE": [-1.08, 0.0, 3.6, 3.5, 3.5]}, {"step": "NbBr5* → NbBr4* + Br*, with no saddle by assumption", "note": "Many starts of NbBr5* fell apart as they relaxed on the learned potential PET-MAD, so the simulation lets it split and rejoin with no saddle, beside any path that has one. DFT didn't test that.", "reaction_energy_eV": {"rev-vdW-DF2": -0.97, "r²SCAN+rVV10": -1.09, "optB88-vdW": -0.92, "RPBE": -1.0}}, {"step": "NbBr4* → NbBr3* + Br*", "rev-vdW-DF2": [-0.6, 0.13, 11.1, 11.3, 11.5], "r²SCAN+rVV10": [-0.83, 0.11, 11.3, 11.5, 11.7], "optB88-vdW": [-0.65, 0.14, 11.1, 11.3, 11.5], "RPBE": [-0.64, 0.12, 11.3, 11.5, 11.6], "bonds_at_the_saddle": "Nb–Br 3.33 Å", "log10_prefactor": 12.5}, {"step": "NbBr3* → NbBr2* + Br*", "rev-vdW-DF2": [-0.19, 0.36, 9.0, 9.7, 10.2], "r²SCAN+rVV10": [-0.04, 0.56, 6.9, 7.9, 8.6], "optB88-vdW": [-0.11, 0.38, 8.8, 9.5, 10.0], "RPBE": [0.16, 0.31, 9.6, 10.1, 10.5], "bonds_at_the_saddle": "Nb–Br 3.38 Å", "log10_prefactor": 12.8}, {"step": "NbBr2* → NbBr* + Br*", "rev-vdW-DF2": [-0.02, 0.38, 9.0, 9.7, 10.2], "r²SCAN+rVV10": [-0.15, 0.32, 9.6, 10.2, 10.6], "optB88-vdW": [-0.01, 0.38, 9.0, 9.7, 10.2], "RPBE": [-0.54, 0.0, 13.0, 13.1, 13.1], "bonds_at_the_saddle": "Nb–Br 3.42 Å", "log10_prefactor": 13.0}, {"step": "NbBr* → Nb* + Br*", "rev-vdW-DF2": [0.74, 1.02, 1.5, 3.4, 4.7], "r²SCAN+rVV10": [0.55, 1.09, 0.8, 2.8, 4.3], "optB88-vdW": [0.78, 1.05, 1.2, 3.2, 4.5], "RPBE": [0.98, 1.2, -0.4, 1.8, 3.4], "bonds_at_the_saddle": "Nb–Br 3.50 Å", "log10_prefactor": 12.4}, {"step": "Br* + Si* → SiBr*", "times": "5/4", "note": "Its lowest proposed path had no saddle. Any further barrier is the height of a pose on that path over the lowest one.", "rev-vdW-DF2": [0.17, 0.69, 5.5, 6.8, 7.7], "r²SCAN+rVV10": [0.18, 0.9, 3.3, 5.0, 6.1], "optB88-vdW": [0.22, 0.77, 4.7, 6.1, 7.1], "RPBE": [0.07, 0.81, 4.3, 5.8, 6.8], "log10_prefactor": 12.9}, {"step": "SiBr* + Br* → SiBr2*", "times": "5/4", "rev-vdW-DF2": [0.99, 1.05, 1.6, 3.5, 4.9], "r²SCAN+rVV10": [1.1, 1.19, 0.0, 2.3, 3.8], "optB88-vdW": [0.92, 0.99, 2.2, 4.1, 5.3], "RPBE": [0.93, 1.06, 1.5, 3.4, 4.8], "bonds_at_the_saddle": "Si–Br 2.57 Å", "log10_prefactor": 12.7}, {"step": "SiBr2* + Br* → SiBr3*", "times": "5/4", "note": "Its lowest proposed path had no saddle. Any further barrier is the height of a pose on that path over the lowest one.", "rev-vdW-DF2": [0.42, 0.51, 7.6, 8.6, 9.3], "r²SCAN+rVV10": [0.54, 0.65, 6.1, 7.4, 8.3], "optB88-vdW": [0.35, 0.47, 8.0, 9.0, 9.7], "RPBE": [0.36, 0.49, 7.8, 8.8, 9.5], "log10_prefactor": 13.1}, {"step": "SiBr3* + Br* → SiBr4*", "times": "5/4", "rev-vdW-DF2": [1.55, 1.82, -6.9, -3.5, -1.2], "r²SCAN+rVV10": [1.49, 1.86, -7.4, -3.9, -1.5], "optB88-vdW": [1.41, 1.73, -5.9, -2.7, -0.5], "RPBE": [0.97, 1.52, -3.7, -0.9, 1.1], "bonds_at_the_saddle": "Si–Br 2.38 Å", "log10_prefactor": 12.5}, {"step": "SiBr4* → SiBr4(g)", "times": "5/4", "rev-vdW-DF2": [0.51, 0.51, 11.8, 12.6, 13.0], "r²SCAN+rVV10": [0.51, 0.51, 11.8, 12.5, 13.0], "optB88-vdW": [0.63, 0.63, 10.5, 11.5, 12.1], "RPBE": [-0.27, 0.0, 13.0, 13.1, 13.1], "log10_prefactor": 17.0}, {"step": "Nb* → Nb(s)", "reaction_energy_eV": {"rev-vdW-DF2": -0.3, "r²SCAN+rVV10": 0.05, "optB88-vdW": -0.34, "RPBE": -0.16}}, {"step": "1/2 Nb(s) + Si* → 1/2 NbSi2(s)", "times": "2", "reaction_energy_eV": {"rev-vdW-DF2": -0.68, "r²SCAN+rVV10": -0.78, "optB88-vdW": -0.56, "RPBE": -0.66}}]}, {"dose": "SiH3CH3", "sum": "13/4 SiH3CH3(g) → 13/8 C2H6(g) + 39/8 H2(g) + 13/4 Si*", "steps": [{"step": "SiH3CH3(g) → SiH3CH3*", "times": "13/4", "rev-vdW-DF2": [-0.85, 0.0, 5.1, 5.0, 5.0], "r²SCAN+rVV10": [-0.91, 0.0, 5.1, 5.0, 5.0], "optB88-vdW": [-0.7, 0.0, 5.1, 5.0, 5.0], "RPBE": [-0.1, 0.0, 2.2, 2.1, 2.1]}, {"step": "SiH3CH3* → SiH2CH3* + H*", "times": "13/4", "rev-vdW-DF2": [-0.69, 0.03, 13.0, 13.1, 13.1], "r²SCAN+rVV10": [-0.78, 0.03, 13.0, 13.1, 13.1], "optB88-vdW": [-0.6, 0.05, 12.9, 13.0, 13.0], "RPBE": [-0.62, 0.04, 13.0, 13.1, 13.1], "bonds_at_the_saddle": "Si–H 1.96 Å", "log10_prefactor": 13.3}, {"step": "SiH2CH3* → SiHCH3* + H*", "times": "13/4", "note": "In DFT further bonds parted beyond its top.", "rev-vdW-DF2": [-0.34, 0.06, 13.0, 13.0, 13.0], "r²SCAN+rVV10": [-0.39, 0.05, 13.0, 13.1, 13.1], "optB88-vdW": [-0.35, 0.08, 12.7, 12.8, 12.9], "RPBE": [-0.33, 0.06, 13.0, 13.0, 13.0], "bonds_at_the_saddle": "Si–H 2.02 Å", "log10_prefactor": 13.5}, {"step": "SiHCH3* → SiCH3* + H*", "times": "13/4", "rev-vdW-DF2": [-0.36, 0.03, 13.0, 13.1, 13.1], "r²SCAN+rVV10": [-0.43, 0.03, 13.0, 13.1, 13.1], "optB88-vdW": [-0.35, 0.06, 12.8, 12.9, 12.9], "RPBE": [-0.35, 0.03, 13.0, 13.1, 13.1], "bonds_at_the_saddle": "Si–H 1.97 Å", "log10_prefactor": 13.4}, {"step": "SiCH3* → CH3* + Si*", "times": "13/4", "rev-vdW-DF2": [0.23, 1.68, -5.0, -1.9, 0.2], "r²SCAN+rVV10": [0.21, 1.79, -6.2, -2.9, -0.6], "optB88-vdW": [0.18, 1.69, -5.1, -2.0, 0.2], "RPBE": [0.33, 1.82, -6.5, -3.2, -0.9], "bonds_at_the_saddle": "C–Si 2.63 Å", "log10_prefactor": 12.8}, {"step": "CH3* → CH2* + H*", "times": "13/4", "rev-vdW-DF2": [0.09, 0.91, 4.4, 5.9, 6.9], "r²SCAN+rVV10": [0.06, 0.94, 4.1, 5.6, 6.7], "optB88-vdW": [0.11, 0.94, 4.1, 5.6, 6.7], "RPBE": [0.25, 0.93, 4.2, 5.7, 6.7], "bonds_at_the_saddle": "C–H 1.76 Å", "log10_prefactor": 13.9}, {"step": "CH2* → CH* + H*", "times": "13/8", "rev-vdW-DF2": [-0.16, 0.54, 8.4, 9.2, 9.8], "r²SCAN+rVV10": [-0.18, 0.64, 7.4, 8.4, 9.1], "optB88-vdW": [-0.17, 0.58, 8.0, 8.9, 9.5], "RPBE": [-0.1, 0.6, 7.8, 8.7, 9.4], "bonds_at_the_saddle": "C–H 1.62 Å", "log10_prefactor": 14.0}, {"step": "CH2* + CH* → CH2CH*", "times": "13/8", "rev-vdW-DF2": [0.3, 1.07, 1.7, 3.7, 5.1], "r²SCAN+rVV10": [0.33, 1.26, -0.4, 2.0, 3.7], "optB88-vdW": [0.35, 1.13, 1.1, 3.2, 4.7], "RPBE": [0.14, 1.03, 2.1, 4.0, 5.4], "bonds_at_the_saddle": "C–C 2.01 Å", "log10_prefactor": 13.1}, {"step": "CH2CH* + H* → CH3CH*", "times": "13/8", "rev-vdW-DF2": [0.06, 0.65, 6.2, 7.4, 8.3], "r²SCAN+rVV10": [0.18, 0.71, 5.5, 6.9, 7.8], "optB88-vdW": [-0.01, 0.65, 6.2, 7.4, 8.3], "RPBE": [-0.01, 0.62, 6.4, 7.6, 8.4], "bonds_at_the_saddle": "C–H 1.59 Å", "log10_prefactor": 13.1}, {"step": "CH3CH* + H* → C2H5*", "times": "13/8", "rev-vdW-DF2": [-0.12, 0.7, 5.8, 7.1, 8.0], "r²SCAN+rVV10": [-0.12, 0.7, 5.7, 7.1, 8.0], "optB88-vdW": [-0.13, 0.73, 5.4, 6.8, 7.8], "RPBE": [-0.29, 0.57, 7.1, 8.2, 9.0], "bonds_at_the_saddle": "C–H 1.65 Å", "log10_prefactor": 13.2}, {"step": "C2H5* + H* → C2H6*", "times": "13/8", "rev-vdW-DF2": [0.42, 1.51, -2.5, 0.3, 2.2], "r²SCAN+rVV10": [0.58, 1.68, -4.4, -1.3, 0.9], "optB88-vdW": [0.32, 1.5, -2.4, 0.4, 2.3], "RPBE": [0.01, 1.42, -1.6, 1.0, 2.9], "bonds_at_the_saddle": "C–H 1.70 Å", "log10_prefactor": 13.5}, {"step": "C2H6* → C2H6(g)", "times": "13/8", "rev-vdW-DF2": [0.23, 0.23, 11.8, 12.1, 12.2], "r²SCAN+rVV10": [0.23, 0.23, 11.9, 12.1, 12.2], "optB88-vdW": [0.29, 0.29, 11.2, 11.6, 11.8], "RPBE": [-0.11, 0.0, 13.0, 13.1, 13.1], "log10_prefactor": 14.1}, {"step": "2 H* → H2*", "times": "39/8", "note": "Its top is the highest of several saddles.", "rev-vdW-DF2": [0.68, 1.35, -0.7, 1.9, 3.7], "r²SCAN+rVV10": [0.78, 1.51, -2.5, 0.4, 2.5], "optB88-vdW": [0.68, 1.31, -0.3, 2.2, 4.0], "RPBE": [0.61, 1.27, 0.1, 2.6, 4.3], "bonds_at_the_saddle": "H–H 0.77 Å", "log10_prefactor": 13.7}, {"step": "H2* → H2(g)", "times": "39/8", "rev-vdW-DF2": [0.23, 0.23, 13.0, 13.1, 13.1], "r²SCAN+rVV10": [0.3, 0.3, 12.4, 12.8, 13.1], "optB88-vdW": [0.16, 0.16, 13.0, 13.1, 13.1], "RPBE": [0.02, 0.02, 13.0, 13.1, 13.1], "log10_prefactor": 15.1}]}]}, "competing_reactions": {"fastest_steps_of_each_reactant_and_ligand": {"NbBr5*": [{"step": "NbBr5* → NbBr4* + Br*, with no saddle by assumption", "values": "as above"}, {"step": "NbBr5* → NbBr4* + Br*", "rev-vdW-DF2": [-0.97, 0.13, 11.3, 11.5, 11.7], "r²SCAN+rVV10": [-1.09, 0.11, 11.5, 11.7, 11.9], "optB88-vdW": [-0.92, 0.13, 11.3, 11.6, 11.7], "RPBE": [-1.0, 0.12, 11.5, 11.7, 11.8], "bonds_at_the_saddle": "Nb–Br 3.16 Å", "log10_prefactor": 12.7}, {"step": "NbBr5* + Si* → NbBr4* + SiBr*", "note": "In DFT further bonds parted beyond its top.", "rev-vdW-DF2": [-0.81, 0.44, 8.2, 9.0, 9.6], "r²SCAN+rVV10": [-0.91, 0.48, 7.8, 8.7, 9.3], "optB88-vdW": [-0.7, 0.51, 7.4, 8.3, 9.0], "RPBE": [-0.93, 0.52, 7.4, 8.3, 9.0], "bonds_at_the_saddle": "Nb–Br 3.48 Å, Br–Si 3.39 Å", "log10_prefactor": 12.9}, {"step": "NbBr5* → NbBr5(g)", "rev-vdW-DF2": [2.9, 2.9, -11.9, -6.7, -3.1], "r²SCAN+rVV10": [2.97, 2.97, -12.7, -7.4, -3.7], "optB88-vdW": [2.74, 2.74, -10.2, -5.3, -1.9], "RPBE": [1.08, 1.08, 7.4, 9.2, 10.5], "log10_prefactor": 18.7}], "SiH3CH3*": [{"step": "SiH3CH3* → SiH2CH3* + H*", "values": "as above"}, {"step": "SiH3CH3* → SiH3CH3(g)", "rev-vdW-DF2": [0.85, 0.85, 7.8, 9.3, 10.4], "r²SCAN+rVV10": [0.91, 0.91, 7.2, 8.8, 9.9], "optB88-vdW": [0.7, 0.7, 9.4, 10.7, 11.5], "RPBE": [0.1, 0.1, 13.0, 13.1, 13.1], "log10_prefactor": 16.8}, {"step": "SiH3CH3* → SiH3* + CH3*", "rev-vdW-DF2": [-0.4, 1.22, -0.1, 2.1, 3.7], "r²SCAN+rVV10": [-0.5, 1.28, -0.7, 1.6, 3.3], "optB88-vdW": [-0.46, 1.29, -0.8, 1.5, 3.2], "RPBE": [-0.29, 1.31, -1.0, 1.4, 3.0], "bonds_at_the_saddle": "C–Si 2.25 Å", "log10_prefactor": 12.9}]}, "the_precursor_alone": {"about": "One dose and purge of the precursor on the clean face at 400 °C, in rev-vdW-DF2's simulation.", "gases_given_off_less_taken_up_per_nm2": {"NbBr4(g)": 230, "NbBr5(g)": -230, "Br2(g)": 87, "SiBr2(g)": 6.0, "SiBr4(g)": 4.0, "Br(g)": 0.072}, "left_on_each_nm2": {"Br*": 6.5}, "doubt": "For its gases to leave at 400 °C, the model's crowding has to weaken their binding: Br2's by at least 1.8 eV. On a real face they may stay, or react in another way.", "one_of_its_routes": "NbBr5(g) → NbBr4(g) + 1/2 Br2(g)", "steps": [{"step": "NbBr5(g) → NbBr5*", "values": "as above"}, {"step": "NbBr5* → NbBr4* + Br*, with no saddle by assumption", "values": "as above"}, {"step": "NbBr4* → NbBr4(g)", "rev-vdW-DF2": [3.36, 3.36, -16.3, -10.3, -6.1], "r²SCAN+rVV10": [3.32, 3.32, -15.8, -9.9, -5.7], "optB88-vdW": [3.16, 3.16, -14.2, -8.5, -4.6], "RPBE": [1.64, 1.64, 2.0, 4.8, 6.8], "log10_prefactor": 19.3}, {"step": "2 Br* → Br2(g)", "times": "1/2", "note": "No minimum was found for Br2*, whose pieces stand for it.", "rev-vdW-DF2": [4.04, 4.04, -26.6, -19.3, -14.2], "r²SCAN+rVV10": [4.4, 4.4, -30.5, -22.5, -16.9], "optB88-vdW": [4.01, 4.01, -26.3, -19.0, -13.9], "RPBE": [3.23, 3.23, -18.0, -12.2, -8.1], "log10_prefactor": 16.2}]}, "by_thermodynamics": {"about": "Each reactant's most favourable overall reaction by itself or with the film, whatever its rate, among the calculated solids and this network's gases, by rev-vdW-DF2's free energy at 300 °C.", "NbBr5": {"reaction": "1.321 NbSi2(s) + NbBr5(g) → 0.4643 Nb5Si3(s) + 5/4 SiBr4(g)", "electronic energy, and free energy at 200, 300 and 400 °C with each gas at 1 bar, in eV": {"rev-vdW-DF2": [-0.17, -0.28, -0.3, -0.32], "r²SCAN+rVV10": [-0.36, -0.48, -0.5, -0.52], "optB88-vdW": [-0.18, -0.3, -0.32, -0.34], "RPBE": [-0.28, -0.39, -0.41, -0.43]}, "agreement": "The functionals agree on the sign at 300 °C, where they differ by up to 0.20 eV, or 52% of its mean size."}, "SiH3CH3": {"reaction": "SiH3CH3(g) → SiC(s) + 3 H2(g)", "electronic energy, and free energy at 200, 300 and 400 °C with each gas at 1 bar, in eV": {"rev-vdW-DF2": [-0.01, -1.2, -1.38, -1.57], "r²SCAN+rVV10": [0.08, -1.11, -1.29, -1.48], "optB88-vdW": [0.03, -1.17, -1.35, -1.53], "RPBE": [0.6, -0.59, -0.77, -0.96]}, "agreement": "The functionals agree on the sign at 300 °C, where they differ by up to 0.61 eV, or 51% of its mean size."}}, "decomposition_in_the_gas": {"method": "Single points in Gaussian bases in our DFT code, on PBE0-D3(BJ) structures, for the single steps that a search with the learned potential OrbMol-v2 found likeliest. Saddles have transition-state theory's rates, and bonds that break without one a ceiling, from rejoining at every collision. The rates are for 10 Pa of the vapour in 100 Pa of N2, and are forward ones alone, so less is lost where the products rejoin. Surfaces, chains and routes of several steps aren't counted, and can be far faster. Against 5 measured rates of silanes' and aluminium alkyls' eliminations at high pressure, the rates were off by a mean factor of 18.1 in ωB97M-V, 19.8 in PBE0-D3(BJ) and 86.0 in r²SCAN-D4. As free-energy barriers, in ωB97M-V, 8 differences between them of over 0.2 eV (0.68 on average) were 29% off, and 100% had the right sign. So ωB97M-V missed our pass mark (tenfold, with differences under 50% off and 85% right in sign). No transition metal's rate was checked, nor the slowing at low pressure. These rates aren't in the simulation.", "NbBr5": {"fastest_at_400_°C": "NbBr5 → NbBr4 + Br", "doubts": ["Some of these results are doubtful; see the notes after them."], "log10 of a ceiling on the calculated channels' forward rate per second at 200, 300 and 400 °C": {"ωB97M-V": [-3.3, -0.5, 1.4], "PBE0-D3(BJ)": [-6.2, -2.6, -0.3], "r²SCAN-D4": [-8.3, -4.1, -1.5], "ωB97M(2)": [-6.5, -2.8, -0.4], "CCSD(T)": [-5.9, -2.4, -0.1]}, "notes_on_the_results": {"doubts": ["ωB97M-V's energy of NbBr5 → NbBr4 + Br is 27 kJ/mol below CCSD(T)'s 224 (both electronic), so the main value is unsure."]}}, "SiH3CH3": {"fastest_at_400_°C": "SiH3CH3 → SiHCH3 + H2", "doubts": ["This molecule is one of the check's. At 915 °C and high pressure, ωB97M-V's rate for single molecules is 1.8 times too slow."], "log10 of the calculated channels' forward rate per second at 200, 300 and 400 °C": {"ωB97M-V": [-14.1, -9.2, -5.7], "PBE0-D3(BJ)": [-12.9, -8.2, -4.9], "r²SCAN-D4": [-12.6, -7.9, -4.7], "ωB97M(2)": [-15.1, -10.0, -6.4], "CCSD(T)": [-14.6, -9.5, -6.0]}}}}, "simulated_growth": {"about": "Simulated every 25 °C. Growth is the metal's atoms a nm² in the last cycle, and counts from 0.15. It's unlimited, as in chemical vapour deposition, if it's over 30 or if a dose of the precursor by itself still deposits over a quarter as much after 200 to 1,900 s of it, on the shared steps, which lack any traps or routes that this cycle's add. That deposit may then still be changing, by tenfold or more. What one reactant deposits otherwise is named at about that share, and etching is a net loss of the metal. Such rates assume an endless supply of gas. Self-limited growth needn't be saturated, since the cycle may clear the residues that stop a reactant by itself. A window is where growth is self-limited, the metal's share of the deposit is within 9 at.% of the film's, the precursor doesn't go on depositing with its residues, and no foreign solid is named. One is named only if it's favoured at the end of every dose (in unlimited growth, of the precursor's), among the elements and the incomplete set of compounds, nearly all binary, that were calculated. The face also has to hold over one atom a nm² of each of its foreign elements, even if only in whole ligands, so a solid may be favoured within a window too. Of several, the one that gains most for each of its atoms is named, though another may be more stable. All four functionals put every checked deposition from a halide, a carbonyl or RuO4 too far uphill, by about half of its enthalpy's mean size, so a lack of growth, or etching, may be false even where they agree.", "doubt": "NbBr4 leaves as fast as its vapour pressure in the model allows at 50 to 75 °C in rev-vdW-DF2; 50 to 75 °C in r²SCAN+rVV10; 100 to 150 °C in optB88-vdW. That rate is an upper bound, and the pressure can be several powers of ten off, so any etching, onset or end of growth there is unsure. In rev-vdW-DF2 at 200 to 400 °C a dose converts or removes nearly all of the main solid in the one layer within reach, so with a deeper reach it might go on. Near or below the simulated amounts of Br* and Si*, DFT's layers rebuild the face or react, so their saturation is unsure, and a real face may go on reacting.", "rev-vdW-DF2": {"outcomes": {"50 °C": "no growth of NbSi2", "75 to 100 °C": "no growth of NbSi2, with solid Nb3Br8 favoured", "125 °C": "no growth of NbSi2, with solid Nb6C5 favoured", "150 to 175 °C": "etching, with solid C favoured", "200 to 300 °C": "etching; a dose converts or removes nearly all of the main solid within reach, so the amounts may depend on that assumed depth", "325 to 650 °C": "etching, with solid C favoured; a dose converts or removes nearly all of the main solid within reach, so the amounts may depend on that assumed depth"}, "°C": [100, 150, 200, 250, 300, 350, 400], "Nb in a cycle": [-0.013, -0.56, -3.1, -5.0, -5.0, -5.0, -5.0], "Si in a cycle": [-0.025, -1.1, -6.3, -10, -10, -10, -10], "Nb from the precursor alone": [0, "etches all within reach", "etches all within reach", "etches all within reach", "etches all within reach", "etches all within reach", "etches all within reach"], "at_125_°C_where_the_cycles_give_no_growth": {"left_on_each_nm2": {"Br*": 6.5, "SiCH3*": 6.4, "H*": 2.9}}}, "r²SCAN+rVV10": {"outcomes": {"50 to 125 °C": "no growth of NbSi2, with solid Nb3Br8 favoured", "150 °C": "etching, with solid Nb3Br8 favoured", "175 to 200 °C": "etching", "225 to 350 °C": "etching; a dose converts or removes nearly all of the main solid within reach, so the amounts may depend on that assumed depth", "375 to 650 °C": "etching, with solid C favoured; a dose converts or removes nearly all of the main solid within reach, so the amounts may depend on that assumed depth"}, "°C": [100, 150, 200, 250, 300, 350, 400], "Nb in a cycle": [0, -0.21, -2.1, -5.0, -5.0, -5.0, -5.0], "Si in a cycle": [-0.0069, -0.42, -4.1, -10, -10, -10, -10], "Nb from the precursor alone": [0, -0.063, "etches all within reach", "etches all within reach", "etches all within reach", "etches all within reach", "etches all within reach"], "at_125_°C_where_the_cycles_give_no_growth": {"left_on_each_nm2": {"H*": 9.8, "Br*": 6.5, "SiCH3*": 6.2, "SiHCH3*": 0.1}}}, "optB88-vdW": {"outcomes": {"50 to 75 °C": "no growth of NbSi2", "100 °C": "no growth of NbSi2, with solid Nb6C5 favoured", "125 °C": "no growth of NbSi2, with solid NbC favoured", "150 °C": "etching, with solid C favoured", "175 °C": "etching, with solid Nb3Br8 favoured; a dose converts or removes nearly all of the main solid within reach, so the amounts may depend on that assumed depth", "200 to 300 °C": "etching; a dose converts or removes nearly all of the main solid within reach, so the amounts may depend on that assumed depth", "325 to 650 °C": "etching, with solid C favoured; a dose converts or removes nearly all of the main solid within reach, so the amounts may depend on that assumed depth"}, "°C": [100, 150, 200, 250, 300, 350, 400], "Nb in a cycle": [0, -0.57, -4.1, -5.0, -5.0, -5.0, -5.0], "Si in a cycle": [0, -1.1, -8.2, -10, -10, -10, -10], "Nb from the precursor alone": [0, "etches all within reach", "etches all within reach", "etches all within reach", "etches all within reach", "etches all within reach", "etches all within reach"], "at_125_°C_where_the_cycles_give_no_growth": {"left_on_each_nm2": {"Br*": 6.5, "SiCH3*": 6.3, "H*": 2.1}}}, "RPBE": {"outcomes": {"50 to 75 °C": "no growth of NbSi2", "100 to 150 °C": "no growth of NbSi2, with solid Nb6C5 favoured", "175 to 200 °C": "no growth of NbSi2, with solid C favoured", "225 to 250 °C": "etching, with solid C favoured", "275 °C": "etching, with solid SiC favoured", "300 to 375 °C": "etching, with solid C favoured; a dose converts or removes nearly all of the main solid within reach, so the amounts may depend on that assumed depth", "400 to 650 °C": "etching; a dose converts or removes nearly all of the main solid within reach, so the amounts may depend on that assumed depth"}, "°C": [100, 150, 200, 250, 300, 350, 400], "Nb in a cycle": [-0.042, -0.12, -0.14, -0.34, -4.8, -5.0, -5.0], "Si in a cycle": [-0.084, -0.24, -0.28, -0.69, -9.7, -10, -10], "Nb from the precursor alone": ["etches all within reach", "etches all within reach", "etches all within reach", "etches all within reach", "etches all within reach", "etches all within reach", "etches all within reach"], "still_changing_in_the_last_cycle": "50 °C", "at_200_°C_where_the_cycles_give_no_growth": {"left_on_each_nm2": {"SiCH3*": 6.4, "Br*": 5.2, "H*": 0.086}}}, "rev-vdW-DF2, if every adsorbate crowds every other": {"50 °C": "no growth of NbSi2", "75 to 175 °C": "no growth of NbSi2, with solid Nb3Br8 favoured", "200 to 250 °C": "etching", "275 to 575 °C": "etching; a dose converts or removes nearly all of the main solid within reach, so the amounts may depend on that assumed depth", "600 to 650 °C": "no growth of NbSi2"}, "rev-vdW-DF2, if a metal atom can join or leave the film with one halogen, as at a kink": {"50 to 75 °C": "no growth of NbSi2", "100 to 150 °C": "etching, with solid SiC favoured", "175 °C": "etching, with solid C favoured; a dose converts or removes nearly all of the main solid within reach, so the amounts may depend on that assumed depth", "200 to 300 °C": "etching; a dose converts or removes nearly all of the main solid within reach, so the amounts may depend on that assumed depth", "325 to 650 °C": "etching, with solid C favoured; a dose converts or removes nearly all of the main solid within reach, so the amounts may depend on that assumed depth"}}, "one_simulated_cycle": {"about": "Cycle 4 of rev-vdW-DF2's simulation at 400 °C, on each nm². Only the largest amounts are given.", "doses": [{"dose": "NbBr5", "gases_given_off_less_taken_up": {"NbBr4(g)": 230, "NbBr5(g)": -230, "Br2(g)": 72, "SiBr2(g)": 22, "SiBr4(g)": 4.2, "C2H2(g)": 1.1, "Br(g)": 0.073}, "left_after_its_purge": {"Br*": 3.6, "C2*": 2.1}, "change_in_solids": {"NbSi2(s)": -5.0}}, {"dose": "SiH3CH3", "gases_given_off_less_taken_up": {"H2(g)": 42, "SiH3CH3(g)": -18, "C2H2(g)": 6.6, "SiBr2(g)": 1.8, "C2H6(g)": 0.85, "C2H4(g)": 0.12, "HBr(g)": 0.066}, "left_after_its_purge": {"Si*": 16, "CHC*": 2.3, "C2*": 0.96}, "change_in_solids": {}}]}, "simulated_window_up_to_400_°C": {"rev-vdW-DF2": "none", "r²SCAN+rVV10": "none", "optB88-vdW": "none", "RPBE": "none", "agreement": "No functional has one.", "rev-vdW-DF2, if every adsorbate crowds every other": "none", "rev-vdW-DF2, if a metal atom can join or leave the film with one halogen, as at a kink": "none"}}